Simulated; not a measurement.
{"formula": "Li5Co3O8", "space_group": "C2/m", "property": "band gap", "method": {"name": "HSE06, without phonons or spin–orbit coupling", "program": "dft", "known_error": "In our tests on 44 magnetic insulators of 3d metals, HSE06 missed the measured gap, mostly an edge of absorption, by 0.7 eV on average, and was usually too wide."}, "notes": ["Whether the gap is direct is judged in the zone of the magnetic cell, which is twice as large as the crystal's primitive cell and folds its bands.", "The remaining notes are on the crystal's structure and ground state.", "r²SCAN+U can choose the wrong magnetic order, or give one to a crystal that really has none."], "values": {"band_gap_eV": 2.27, "gap_type": "indirect", "least_direct_gap_eV": 2.3, "sizes_of_the_largest_moments_within_atomic_spheres_μB": {"Co": 0.89}}, "structure": {"cell": {"a": 9.691, "b": 5.614, "c": 4.902, "beta": 108.69}, "sites": [["Li", "2a", 0, 0, 0], ["Li", "4h", 0, 0.2414, 0.5], ["Li", "4i", 0.2475, 0, 0.4991], ["Co", "2b", 0, 0.5, 0], ["Co", "4e", 0.25, 0.25, 0], ["O", "4i", 0.1393, 0, 0.7798], ["O", "4i", 0.3691, 0, 0.2208], ["O", "8j", 0.1273, 0.2614, 0.2217]], "relaxed_in": "r²SCAN+U (U = 2.3 eV on Co)", "starting_structure": "a calculated one from the Alexandria database"}, "ground_state": {"method": "r²SCAN+U", "program": "dft", "energy_above_hull_meV_per_atom": 11, "band_gap_eV": 1.14, "magnetic_order": "antiferromagnetic"}, "run_times": {"this_property": ["HSE06 single point with band energies (32 atoms, 30 k-points, bands at 6 k-points, spin-polarised): 2.0 min on 16 vCPUs (Intel Xeon)."]}}